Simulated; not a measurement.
{"formula": "SrGaAlTe4", "space_group": "P4/nbm", "property": "band gap under pressure", "method": {"name": "r²SCAN+rVV10, from cells of slightly less and more volume with the shape and atoms relaxed, at 0 K", "program": "dft", "known_error": "In our tests of r²SCAN on nine mostly stiff crystals without moments, the gap's dE/d ln V was on average 1.0 eV from the measured one and its dE/dP 7 meV per GPa, though a soft crystal's error per GPa can be many times that."}, "notes": ["The slopes leave out spin–orbit coupling, which can change them.", "The remaining notes are on the crystal's structure and ground state.", "Without spin–orbit coupling, a narrow gap in r²SCAN+rVV10 of a compound of Sb, Te, Hg or Tl can be too wide as well as too narrow.", "With spin–orbit coupling a gap in r²SCAN+rVV10 is usually too narrow, so it needn't be nearer the real one than the gap without."], "values": {"gap_slope_with_pressure_meV_per_GPa": -61.2, "gap_slope_with_log_volume_eV": 1.72, "least_direct_gap_slope_with_log_volume_eV": 2.7, "hydrostatic_bulk_modulus_GPa": 28.1}, "structure": {"origin_choice": 2, "cell": {"a": 8.263, "c": 6.711}, "sites": [["Sr", "2a", 0.25, 0.25, 0], ["Ga", "2c", 0.75, 0.25, 0], ["Al", "2d", 0.75, 0.25, 0.5], ["Te", "8m", 0.076, 0.924, 0.2503]], "relaxed_in": "r²SCAN+rVV10", "starting_structure": "a calculated one, made by putting other elements into a structure from the Materials Project or the Crystallography Open Database and relaxing it with the learned potential PET-OMat"}, "ground_state": {"method": "r²SCAN+rVV10", "program": "dft", "energy_above_hull_meV_per_atom": 1, "band_gap_eV": 1.19, "band_gap_with_spin_orbit_eV": 1.0, "magnetic_order": "none"}, "notes_on_the_results": {"notes": ["With 2% less and more volume (steps of 0.02 in ln V), and the shape and atoms relaxed, the pressure changes by +0.59 and −0.54 GPa, which is a bulk modulus of 28.1 GPa. Each 1% of volume changes a by 0.40% and c by 0.21%.", "The r²SCAN+rVV10 gap changes by −34 meV when squeezed and by +34 meV when stretched, so dE/d ln V is 1.72 eV and dE/dP is −61.2 meV per GPa.", "The least direct gap changes by −54 meV when squeezed and by +54 meV when stretched, so its dE/d ln V is 2.70 eV and its dE/dP is −96.0 meV per GPa."]}, "run_times": {"this_property": ["r²SCAN+rVV10 relaxation in a fixed cell, 5 runs (14 atoms, 96 k-points): from 10 s (1 step) to 26 s (4 steps) on 16 vCPUs (AMD EPYC), summing to 86 s.", "r²SCAN+rVV10 single point with band energies, 3 runs (14 atoms, 24 k-points): from 9 s to 14 s (both of those: bands at 32 k-points) on 16 vCPUs (AMD EPYC), summing to 34 s.", "Together these used 32 vCPU-minutes."]}}